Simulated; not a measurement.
{"formula": "Sc2O2S", "space_group": "P-3m1", "property": "electronic permittivity and Born charges", "method": {"name": "HSE06 perturbation theory, with the ions held, on the structure from r²SCAN", "program": "dft", "known_error": "In our tests of HSE06 on 19 crystals without moments, the electronic permittivity was typically 2% from the measured one, and at worst 35% too low."}, "notes": ["The indices and the reflectance, at normal incidence, hold well below the gap and above the vibrations, and the polarisability is by Clausius and Mossotti's relation. A single permittivity is a mean over directions, and the single index and the reflectance follow from the mean electronic permittivity. The principal indices are listed lowest first, and the birefringence is their spread.", "Tensors have x along a and y in the plane of a and b, and a Born tensor is that of the atom at its site's listed position, with a row for each direction of the field.", "The structure's stability wasn't tested in HSE06.", "The remaining notes are on the crystal's structure and ground state.", "The gap in r²SCAN is typically 20 to 30% too narrow, by our tests."], "values": {"electronic_permittivity": 5.35, "refractive_index": 2.31, "principal_refractive_indices": [2.306, 2.318, 2.318], "birefringence": 0.012, "reflectance_below_the_gap": 0.157, "electronic_polarisability_Å3_per_formula_unit": 9.55, "electronic_permittivity_tensor": [[5.37, 0, 0], [0, 5.37, 0], [0, 0, 5.32]], "born_charges_e": [{"site": "Sc", "mean": 3.85, "tensor": [[3.78, 0, 0], [0, 3.78, 0], [0, 0, 3.99]]}, {"site": "O", "mean": -2.7, "tensor": [[-2.66, 0, 0], [0, -2.66, 0], [0, 0, -2.78]]}, {"site": "S", "mean": -2.3, "tensor": [[-2.24, 0, 0], [0, -2.24, 0], [0, 0, -2.41]]}]}, "structure": {"cell": {"a": 3.531, "c": 6.257}, "sites": [["Sc", "2d", "1/3", "2/3", 0.2866], ["O", "2d", "1/3", "2/3", 0.6294], ["S", "1a", 0, 0, 0]], "relaxed_in": "r²SCAN", "starting_structure": "a calculated one from the Alexandria database"}, "ground_state": {"method": "r²SCAN", "program": "dft", "energy_above_hull_meV_per_atom": 7, "magnetic_order": "none"}, "notes_on_the_results": {"notes": ["The remaining notes are on the crystal's structure and ground state.", "The crystal lies 7 meV per atom above another structure of this formula, a measured one (COD 1537470) in space group P6_3/mmc."]}, "run_times": {"this_property": ["HSE06 single point (5 atoms, 48 k-points): 4 s on 16 vCPUs (AMD EPYC).", "HSE06 DFPT permittivity and Born charges with their ground state (5 atoms, 48 k-points, 144-point k-mesh for the field's response in a reduced basis, 256-point k-mesh for the sum of the electric susceptibility, 32-point k-mesh for the exact exchange in that response): 2.3 min on 16 vCPUs (AMD EPYC).", "Together these used 37 vCPU-minutes."]}}